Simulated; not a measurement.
{"formula": "SrGd2PtO5", "space_group": "P4/mbm", "property": "electric field gradients and quadrupole couplings", "method": {"name": "r²SCAN", "program": "dft", "known_error": "In our tests on 74 crystals, none a known magnet or with a U, 83 quadrupole couplings lay typically 10% from the measured ones, but small ones can be far off, and in four salts with nearly degenerate d orbitals Fe's Mössbauer splittings were mostly 1.6 to 3 times too large."}, "notes": ["The gradients are for atoms at rest. Vzz is the tensor's principal value of largest size. A coupling is the size of eQVzz/h, for the isotope's tabulated quadrupole moment Q (Stone, IAEA, INDC(NDS)-0833, 2021). A site's number counts its element's sites in the structure's order.", "Spin–orbit coupling is left out, which can move the gradients at and beside Gd and Pt. In our tests it moved some heavy elements' by next to nothing, and Bi's in Bi₂Se₃ by over half.", "The gradient at Gd is less sure than the known error says: in our tests on three metals, Gd's was 0.4 to 1.6 times the measured one.", "The gradients are those of the magnetic state, whose order, uneven filling of the orbitals or slight distortion can give a site a gradient or an asymmetry that the structure's symmetry forbids. Where it makes a site's atoms differ, the largest is given. An NQR line leaves out the hyperfine field of that order, which would split it.", "The remaining notes are on the crystal's structure and ground state.", "The gap in r²SCAN is typically 20 to 30% too narrow, by our tests.", "With spin–orbit coupling a gap in r²SCAN is usually too narrow, so it needn't be nearer the real one than the gap without.", "r²SCAN can choose the wrong magnetic order, or give one to a crystal that really has none."], "structure": {"cell": {"a": 6.561, "c": 5.845}, "sites": [["Sr", "2a", 0, 0, 0], ["Gd", "4h", 0.1734, 0.6734, 0.5], ["Pt", "2d", 0, 0.5, 0], ["O", "2b", 0, 0, 0.5], ["O", "8k", 0.3559, 0.8559, 0.2531]], "relaxed_in": "r²SCAN", "starting_structure": "a guess, made by putting other elements into a known structure and scaling its cell"}, "values": {"sites": {"Sr": {"Vzz_1e21_V_per_m2": -2.05, "asymmetry": 0.0, "isotope": "87Sr", "quadrupole_coupling_size_MHz": 15.2, "highest_NQR_line_MHz": 2.53}, "Gd": {"Vzz_1e21_V_per_m2": 8.74, "asymmetry": 0.42, "isotope": "155Gd", "quadrupole_coupling_size_MHz": 268, "highest_NQR_line_MHz": 138}, "Pt": {"Vzz_1e21_V_per_m2": null}, "O1": {"Vzz_1e21_V_per_m2": -0.093, "asymmetry": 0.0, "Vzz_axis": "along c", "isotope": "17O", "quadrupole_coupling_size_MHz": 0.058, "highest_NQR_line_MHz": 0.017}, "O2": {"Vzz_1e21_V_per_m2": 7.82, "asymmetry": 0.08, "Vzz_axis": "towards a neighbouring Pt", "isotope": "17O", "quadrupole_coupling_size_MHz": 4.84, "highest_NQR_line_MHz": 1.45}}}, "ground_state": {"method": "r²SCAN", "program": "dft", "energy_above_hull_meV_per_atom": 34, "magnetic_order": "antiferromagnetic"}, "notes_on_the_results": {"notes": ["In 10²¹ V/m², Vzz comes out as +17.3 (asymmetry 0.42) at Pt. That isn't given as a value, since it's what is left of large parts that cancel, on which our codes have disagreed.", "By Löwdin's projections, O1's p orbital along the axis of Vzz holds 1.69 electrons, and the two across it 1.65 each on average; O2's p orbital along the axis of Vzz holds 1.53 electrons, and the two across it 1.72 each on average. These counts move charge from anions to cations, so they compare only between sites with like neighbours, and to about 0.03 electron. In our tests an imbalance of under 0.2 electron followed the gradient poorly."]}, "run_times": {"this_property": ["r²SCAN single point with electric field gradients (18 atoms, 144 k-points, spin-polarised): 51 s on 16 vCPUs (Intel Xeon).", "r²SCAN single point (18 atoms, 144 k-points, spin-polarised): 40 s on 16 vCPUs (Intel Xeon).", "Together these used 24 vCPU-minutes."]}}